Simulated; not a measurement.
{"formula": "WMo4Si3", "space_group": "I4/mcm", "property": "electric field gradients and quadrupole couplings", "method": {"name": "r²SCAN", "program": "dft", "known_error": "In our tests on 74 crystals, 83 quadrupole couplings of various elements lay typically 10% from the measured ones, and within 25% four times in five, though small ones can be far off."}, "notes": ["The gradients are for atoms at rest. Vzz is the tensor's principal value of largest size. A coupling is the size of eQVzz/h, for the isotope's tabulated quadrupole moment Q (Stone, IAEA, INDC(NDS)-0833, 2021). A site's number counts its element's sites in the structure's order.", "Spin–orbit coupling is left out, which can move the gradients at and beside W. In our tests it moved some heavy elements' by next to nothing, and Bi's in Bi₂Se₃ by over half.", "We haven't compared a gradient at W with measurement, so the known error doesn't cover it."], "caution": "Some of these results are doubtful; see the notes after them.", "structure": {"cell": {"a": 9.62, "c": 4.933}, "sites": [["W", "4b", 0, 0.5, 0.25], ["Mo", "16k", 0.0761, 0.2241, 0], ["Si", "4a", 0, 0, 0.25], ["Si", "8h", 0.1678, 0.6678, 0]], "relaxed_in": "r²SCAN", "starting_structure": "a guess, made by putting other elements into another crystal's structure, and relaxing or resizing it with learned potentials"}, "values": {"sites": {"W": {"Vzz_1e21_V_per_m2": -6.22, "asymmetry": 0.0}, "Mo": {"Vzz_1e21_V_per_m2": 5.62, "asymmetry": 0.58, "Vzz_axis": "along c", "isotope": "95Mo", "quadrupole_coupling_size_MHz": 2.99, "highest_NQR_line_MHz": 0.848}, "Si1": {"Vzz_1e21_V_per_m2": 3.52, "asymmetry": 0.0}, "Si2": {"Vzz_1e21_V_per_m2": 4.19, "asymmetry": 0.34}}}, "ground_state": {"method": "r²SCAN", "program": "dft", "energy_above_hull_meV_per_atom": 4, "magnetic_order": "none"}, "notes_on_the_results": {"notes": ["By Löwdin's projections, Mo's d orbitals hold 5.43 electrons, and dxy + dx²−y² − (dxz + dyz)/2 − dz² is +0.16, with z along the axis of Vzz. These counts move charge from anions to cations, so they compare only between sites with like neighbours, and to about 0.03 electron. A positive imbalance makes Vzz more positive, but uneven p orbitals, which aren't counted, often outweigh it.", "At W, Si1 and Si2, a coarser mesh of k-points may change the gradient by up to a quarter, or by 0.04 × 10²¹ V/m² where it is small."]}, "run_times": {"this_property": ["r²SCAN single point with electric field gradients (16 atoms, 1,029 k-points): 11 s on 16 vCPUs (AMD EPYC).", "r²SCAN single point with electric field gradients (16 atoms, 375 k-points): 19 s on 4 vCPUs (AMD EPYC).", "r²SCAN single point (16 atoms, 375 k-points): 26 s on 4 vCPUs (AMD EPYC).", "Together these used 5.9 vCPU-minutes."]}}